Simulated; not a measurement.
{"formula": "Sr2Au3In4Bi", "space_group": "P-4m2", "property": "relaxed structure and formation energy", "method": {"name": "r²SCAN", "program": "dft", "known_error": "On alloys and other crystals with few anions or none in our tests, it missed measured formation enthalpies by 0.05 eV per atom and volumes by 1.5% on average. Its competing phases and elements may have used any of our builds. Put on one zero, their energies agreed within 0.13 meV per atom in nine of ten, but about one magnetic run in fifty ended in another state."}, "notes": ["A learned potential took the relaxation's first steps, and DFT finished it. No distortion of lower symmetry was looked for, except any that an order of spins or orbitals brings, so the crystal may be unstable against one.", "The values with spin–orbit coupling rest on a further run, with no atom moved. All the others leave it out.", "The hull is built from a list of measured and predicted phases of these elements, in the same method. Most of those were relaxed by a learned potential and then loosely by DFT, which in a few left the potential's cell as it was.", "In our tests the cohesive energies of 22 transition metals missed by 0.4 eV per atom on average, and a compound carries its elements' errors in proportion.", "Without spin–orbit coupling, which lowers free atoms of Tl, Pb, Bi and Po, the cohesive energy is too high.", "The states at the Fermi level are averaged over about 0.1 eV.", "A label such as Au1 counts that element's sites, in the structure's order.", "Our list of phases has no other structure of this formula, so none was compared."], "values": {"formation_energy_eV_per_atom": -0.543, "energy_above_hull_meV_per_atom": 81, "cohesive_energy_eV_per_atom": 3.12, "band_gap_eV": 0.0, "states_at_fermi_level_per_eV_per_atom": 0.32, "unenhanced_sommerfeld_coefficient_mJ_per_K2_per_mol_of_atoms": 0.76, "density_g_per_cm3": 9.0, "volume_Å3_per_atom": 26.47, "magnetic_order": "none", "formation_energy_with_spin_orbit_eV_per_atom": -0.545, "band_gap_with_spin_orbit_eV": 0.0, "states_at_fermi_level_with_spin_orbit_per_eV_per_atom": 0.35, "dimensions_of_bonding": 3, "is_polar": false, "nearest_neighbours_Å": {"Au–In": 2.68, "In–Bi": 2.95, "Sr–Au": 3.58}, "neighbours": {"Sr": "6 Au (4 at 3.58 and 2 at 3.91 Å), 8 In (4 at 3.59 and 4 at 3.70 Å) and 2 Bi at 3.91 Å", "Au1": "4 In at 2.95 Å, 4 Bi at 3.32 Å and 4 Sr at 3.91 Å [distorted cuboctahedron]", "Au2": "5 In (1 at 2.68 and 4 at 2.80 Å) and 4 Sr at 3.58 Å", "In1 and In2": "4 Au at 2.80 Å, 4 In at 3.32 Å and 4 Sr at 3.70 Å [distorted cuboctahedron]", "In3": "3 Au (1 at 2.68 and 2 at 2.95 Å), 2 Bi at 2.95 Å and 4 Sr at 3.59 Å", "Bi": "4 In at 2.95 Å, 4 Au at 3.32 Å and 4 Sr at 3.91 Å [distorted cuboctahedron]"}, "lowest_mixture_of_other_formulas": [{"formula": "SrAu3In3", "space_group": "Pmmn", "share_of_atoms": 0.433, "formation_energy_eV_per_atom": -0.562, "structure_is_from": "the Materials Project"}, {"formula": "Sr4Au9In13", "space_group": "P-6m2", "share_of_atoms": 0.248, "formation_energy_eV_per_atom": -0.555, "structure_is_from": "the Materials Project"}, {"formula": "Sr3InBi3", "space_group": "Pnma", "share_of_atoms": 0.233, "formation_energy_eV_per_atom": -0.929, "structure_is_by_analogy": true}, {"formula": "AuIn2", "space_group": "Fm-3m", "share_of_atoms": 0.086, "formation_energy_eV_per_atom": -0.312, "structure_is_from": "the Materials Project"}], "energy_above_that_mixture_meV_per_atom": 81}, "structure": {"cell": {"a": 4.702, "c": 11.973}, "sites": [["Sr", "2g", 0, 0.5, 0.2612], ["Au", "1a", 0, 0, 0], ["Au", "2g", 0, 0.5, 0.6274], ["In", "1c", 0.5, 0.5, 0.5], ["In", "1d", 0, 0, 0.5], ["In", "2g", 0, 0.5, 0.851], ["Bi", "1b", 0.5, 0.5, 0]], "relaxed_in": "r²SCAN", "before_relaxation": {"source": "a calculated one from the Alexandria database", "space_group": "P-4m2", "cell": {"a": 4.746, "c": 12.131}, "sites": [["Sr", "2g", 0, 0.5, 0.2617], ["Au", "1a", 0, 0, 0], ["Au", "2g", 0, 0.5, 0.629], ["In", "1c", 0.5, 0.5, 0.5], ["In", "1d", 0, 0, 0.5], ["In", "2g", 0, 0.5, 0.8519], ["Bi", "1b", 0.5, 0.5, 0]]}}, "notes_on_the_results": {"notes": ["The formation energy is relative to fcc Sr (ferromagnetic in r²SCAN, unlike the real metal; the moments lower that metal by about 8 meV per Sr atom), fcc Au, tetragonal In and rhombohedral Bi.", "No lower state came from starting with parallel spins."]}, "run_times": {"relaxation_and_ground_state": ["The learned potential PET-MAD, first guess at the structure, which DFT may not use (10 atoms): 13 s on 4 vCPUs (AMD EPYC).", "r²SCAN single point, 5 runs (10 atoms): from 12 s (128 k-points, light settings) to 28 s (384 k-points) on 4 vCPUs (AMD EPYC), summing to 97 s.", "r²SCAN relaxation (10 atoms, 144 k-points, 4 steps): 8 s on 16 vCPUs (AMD EPYC).", "r²SCAN single point with band energies (10 atoms, 196 k-points, bands at 104 k-points): 16 s on 16 vCPUs (AMD EPYC).", "r²SCAN single point with density of states (10 atoms, 72 k-points, 576-point k-mesh for the density of states): 29 s on 4 vCPUs (AMD EPYC).", "r²SCAN+SOC single point with density of states (10 atoms, 72 k-points, 576-point k-mesh for the density of states): 36 s on 16 vCPUs (Intel Xeon).", "Together these used 25 vCPU-minutes."]}}